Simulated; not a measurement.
{"series": "Rh(acac)(cod)* → Rh(CH3C(O)CHC(CH2)O)(cod)* + H* (acac is acetylacetonate, C5H7O2) (cod is 1,5-cyclooctadiene, C8H12), on the clean faces of conductors", "what_changes": "the face", "about": "These values are gathered from the members' own records, and the series may have further members that aren't given here. A pair of members is compared in the methods that have both. The methods disagree on it if two put it in opposite orders, each by more than any stated margin, and it's otherwise too close to tell if one is within that margin. Signs are counted likewise. A percentage is null where the mean size is within the margin. Agreement between methods doesn't show that they're right.", "quantities": [{"quantity": "the reaction's energy, in eV", "methods_and_checks": ["Plane-wave PAW DFT. rev-vdW-DF2 made the structures and vibrations, from starts that learned potentials proposed, and r²SCAN+rVV10, optB88-vdW and RPBE are single points on those structures. optB88-vdW is close kin to rev-vdW-DF2, so their agreement shows little, and RPBE has no dispersion, so it binds large fragments too weakly. A star marks what is adsorbed. Each fragment is alone in its cell on a clean face, where a film that grows is crowded and rough. Energies are electronic, with no zero-point energy unless they say so. Against 9 binding energies of H, O and small molecules on Ru, Rh and Ir, derived from measurements, the mean absolute error was 0.33 eV (29% of the mean size) in rev-vdW-DF2, 0.49 (43%) in r²SCAN+rVV10, 0.33 (29%) in optB88-vdW and 0.29 (25%) in RPBE. In rev-vdW-DF2, all of them were too strong. RPBE's error is mostly that of NH₃ and two alkanes, which it binds too weakly or not at all. In rev-vdW-DF2, 7 differences between them of over 0.2 eV (0.61 on average) were 25% off, and 100% had the right sign. So rev-vdW-DF2 missed our pass mark (0.2 eV and 25%, with differences under 50% off and 85% right in sign). Trends between faces are barely tested. No measured case had a halogen, a precursor or a large ligand, or was on Mo or a compound. In all 26 whole reactions that were checked against tabulated enthalpies (of metal halides, carbonyls and RuO₄), all four methods put the way from the gaseous precursor to the film too far uphill, by a mean 1.6 to 1.9 eV a molecule (47% to 57% of the mean size). Their spread doesn't show this error, and how it's shared among the steps is unknown."], "members": [{"member": "Rh(100)", "note": "Rh(CH3C(O)CHC(CH2)O)(cod)* is 0.20 eV higher in rev-vdW-DF2 in the lowest pose found with no bond past the usual limit.", "rev-vdW-DF2": -0.3, "r²SCAN+rVV10": -0.35, "optB88-vdW": -0.28, "RPBE": -0.33}, {"member": "Rh(111)", "note": "Rh(acac)(cod)* is taken as it lands from the gas, with no full bond from its Rh to the slab. A form with one may be much lower, and may be the one in which it lands on another face.", "rev-vdW-DF2": -0.3, "r²SCAN+rVV10": -0.43, "optB88-vdW": -0.22, "RPBE": -0.17}, {"member": "Rh(211)", "rev-vdW-DF2": -0.52, "r²SCAN+rVV10": -0.61, "optB88-vdW": -0.46, "RPBE": -0.32}], "agreement": {"margin": 0.05, "all methods but RPBE": {"on_each_member's_sign": {"agree": 3, "disagree": 0}, "on_each_pair's_order": {"agree": 2, "disagree": 1}}, "all methods": {"on_each_member's_sign": {"agree": 3, "disagree": 0}, "on_each_pair's_order": {"agree": 1, "disagree": 1, "too_close_to_tell": 1}}, "r²SCAN+rVV10 against rev-vdW-DF2": {"on_each_member's_sign": {"agree": 3, "disagree": 0}, "on_each_pair's_order": {"agree": 2, "disagree": 0, "too_close_to_tell": 1}, "mean_difference": -0.09, "mean_absolute_difference_as_percent_of_the_mean_size": 24.1, "mean_absolute_difference_in_changes_between_members_as_percent_of_their_mean_size": 36.4}, "optB88-vdW against rev-vdW-DF2": {"on_each_member's_sign": {"agree": 3, "disagree": 0}, "on_each_pair's_order": {"agree": 2, "disagree": 0, "too_close_to_tell": 1}, "mean_difference": 0.0533, "mean_absolute_difference_as_percent_of_the_mean_size": 14.3, "mean_absolute_difference_in_changes_between_members_as_percent_of_their_mean_size": 27.3}, "RPBE against rev-vdW-DF2": {"on_each_member's_sign": {"agree": 3, "disagree": 0}, "on_each_pair's_order": {"agree": 1, "disagree": 0, "too_close_to_tell": 2}, "mean_difference": 0.1, "mean_absolute_difference_as_percent_of_the_mean_size": 32.1, "mean_absolute_difference_in_changes_between_members_as_percent_of_their_mean_size": 104.5}}}, {"quantity": "the barrier, as the rise from the reactants to the highest of them, the top and the products, in eV", "methods_and_checks": ["Plane-wave PAW DFT. rev-vdW-DF2 made the structures and vibrations, from starts that learned potentials proposed, and r²SCAN+rVV10, optB88-vdW and RPBE are single points on those structures. optB88-vdW is close kin to rev-vdW-DF2, so their agreement shows little, and RPBE has no dispersion, so it binds large fragments too weakly. A star marks what is adsorbed. Each fragment is alone in its cell on a clean face, where a film that grows is crowded and rough. Energies are electronic, with no zero-point energy unless they say so. Against 15 barriers of small molecules on Ru, Rh, Ir and NiAl, derived from measurements (three are those of functionals that match molecular beams, one of them RPBE), the mean absolute error was 0.41 eV (46% of the mean size) in rev-vdW-DF2, 0.50 (55%) in r²SCAN+rVV10, 0.35 (39%) in optB88-vdW and 0.16 (18%) in RPBE. On average rev-vdW-DF2 put the 7 from the gas 0.56 eV (77%) too low, the 5 splittings on the surface 0.29 eV (31%) too low and the 3 recombinations 0.28 eV (22%) too high. In rev-vdW-DF2, 29 differences between them of over 0.2 eV (0.87 on average) were 58% off, and 86% had the right sign. So rev-vdW-DF2 missed our pass mark (0.2 eV and 25%, with differences under 50% off and 85% right in sign). RPBE met it. Trends between faces are barely tested. No measured case had a halogen, a precursor or a large ligand, or was on Mo or a silicide. In all 26 whole reactions that were checked against tabulated enthalpies (of metal halides, carbonyls and RuO₄), all four methods put the way from the gaseous precursor to the film too far uphill, by a mean 1.6 to 1.9 eV a molecule (47% to 57% of the mean size). Their spread doesn't show this error, and how it's shared among the steps is unknown."], "members": [{"member": "Rh(100)", "note": "Rh(CH3C(O)CHC(CH2)O)(cod)* is 0.20 eV higher in rev-vdW-DF2 in the lowest pose found with no bond past the usual limit.", "rev-vdW-DF2": 0.57, "r²SCAN+rVV10": 0.49, "optB88-vdW": 0.64, "RPBE": 0.88}, {"member": "Rh(111)", "note": "Rh(acac)(cod)* is taken as it lands from the gas, with no full bond from its Rh to the slab. A form with one may be much lower, and may be the one in which it lands on another face.", "rev-vdW-DF2": 0.44, "r²SCAN+rVV10": 0.38, "optB88-vdW": 0.55, "RPBE": 0.55}, {"member": "Rh(211)", "rev-vdW-DF2": 0.39, "r²SCAN+rVV10": 0.38, "optB88-vdW": 0.5, "RPBE": 0.58}], "agreement": {"margin": 0.05, "all methods but RPBE": {"on_each_member's_sign": {"agree": 3, "disagree": 0}, "on_each_pair's_order": {"agree": 2, "disagree": 0, "too_close_to_tell": 1}}, "all methods": {"on_each_member's_sign": {"agree": 3, "disagree": 0}, "on_each_pair's_order": {"agree": 2, "disagree": 0, "too_close_to_tell": 1}}, "r²SCAN+rVV10 against rev-vdW-DF2": {"on_each_member's_sign": {"agree": 3, "disagree": 0}, "on_each_pair's_order": {"agree": 2, "disagree": 0, "too_close_to_tell": 1}, "mean_difference": -0.05, "mean_absolute_difference_as_percent_of_the_mean_size": 10.7, "mean_absolute_difference_in_changes_between_members_as_percent_of_their_mean_size": 38.9}, "optB88-vdW against rev-vdW-DF2": {"on_each_member's_sign": {"agree": 3, "disagree": 0}, "on_each_pair's_order": {"agree": 2, "disagree": 0, "too_close_to_tell": 1}, "mean_difference": 0.0967, "mean_absolute_difference_as_percent_of_the_mean_size": 20.7, "mean_absolute_difference_in_changes_between_members_as_percent_of_their_mean_size": 22.2}, "RPBE against rev-vdW-DF2": {"on_each_member's_sign": {"agree": 3, "disagree": 0}, "on_each_pair's_order": {"agree": 2, "disagree": 0, "too_close_to_tell": 1}, "mean_difference": 0.203, "mean_absolute_difference_as_percent_of_the_mean_size": 43.6, "mean_absolute_difference_in_changes_between_members_as_percent_of_their_mean_size": 111.1}}}]}